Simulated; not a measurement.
{"formula": "BeH2", "space_group": "Ibam", "property": "refractive index and optical absorption", "method": {"name": "r²SCAN by independent particles, moved to HSE06's gap, without excitons, local fields, phonons or spin–orbit coupling", "program": "our DFT code", "known_error": "In our tests on 54 crystals with direct gaps over 1.2 eV, it missed the refractive index measured below the gap by 3% on average, while Abbe numbers were about a quarter too high, and absorption near the edge was often only half the measured."}, "notes": ["The onsets share the error of HSE06's gap. In our tests on 19 crystals other than halides to which it gave over 6 eV, HSE06 missed the measured gap, mostly an edge of absorption, by 0.65 eV on average, and was usually too narrow.", "Coordinates of k are in the reciprocal axes of the conventional cell.", "The remaining notes are on the crystal's structure and ground state.", "The gap in r²SCAN is typically 20 to 30% too narrow, by our tests."], "caution": "The crystal's structure or ground state is in some doubt; see the notes after the results.", "values": {"refractive_index_at_long_wavelengths": 1.73, "electronic_permittivity": 2.98, "refractive_index_at_589_nm": 1.76, "refractive_index_at_589_nm_by_polarisation": {"along a": 1.75, "along b": 1.77, "along c": 1.75}, "birefringence_at_long_wavelengths": 0.022, "birefringence_at_589_nm": 0.024, "abbe_number": 39, "onset_of_direct_absorption_at_1_per_μm_eV": 6.99, "onset_above_band_gap_eV": 0.27, "onset_of_direct_absorption_at_10_per_μm_eV": 7.66, "direct_absorption_at_589_nm_per_μm": 0, "efficiency_of_an_ideal_solar_cell_0.5_μm_thick_by_direct_absorption_percent": 0.0}, "measured": ["Measured on BeH2 (phase not stated): refractive index 1.648 (at 589 nm)."], "structure": {"cell": {"a": 4.102, "b": 8.953, "c": 7.635}, "sites": [["Be", "4a", 0, 0, 0.25], ["Be", "8j", 0.1225, 0.1681, 0], ["H", "8j", 0.2228, 0.8109, 0], ["H", "16k", 0.2252, 0.0883, 0.1518]], "relaxed_in": "r²SCAN", "starting_structure": "a measured one from the Crystallography Open Database"}, "ground_state": {"method": "r²SCAN", "program": "our DFT code", "energy_above_hull_meV_per_atom": 0, "magnetic_order": "none"}, "notes_on_the_results": {"notes": ["Every transition is moved up by 0.72 eV, which makes the least direct gap 6.72 eV, as in HSE06. That is also its band gap.", "The transition across r²SCAN's least direct gap, at the zone-boundary point k = (0, 1, 0), is weak: its Kane energy 2|p|²/m is 0.09 eV, as a mean over polarisations (0.00 along a, 0.26 along b and 0.00 along c). The first transition at that point whose mean Kane energy is 1 eV or more lies 0.57 eV higher.", "Some polarisation reaches 1 per μm at 6.94 eV, and at 7.26 eV all of them do, a spread of 0.32 eV. By axis, it is first reached at 6.94 eV along a, 7.26 eV along b and 7.13 eV along c.", "Up to 14 eV, the mean ε₂, smoothed, has a peak of 10 at 8.5 eV.", "The remaining notes are on the crystal's structure and ground state.", "Only estimates put some other structures of this formula higher, so one may still be lower. They rest partly on a stored DFT result in ABINIT's r²SCAN, shifted by a fit to the scale of our DFT code's r²SCAN, and partly on a structure that a learned potential relaxed, and DFT didn't."]}, "run_times": {"this_property": ["Our DFT code, HSE06 single point with band energies (18 atoms, 45 k-points, bands at 6 k-points): 8 s on 16 vCPUs (AMD EPYC).", "Our DFT code, r²SCAN single point with independent-particle optics, 2 runs (18 atoms, 144 k-points): 4 s (1 k-point for the optics, 30 empty bands) and 30 s (41 empty bands) on 4 vCPUs (AMD EPYC).", "Together these used 4.4 vCPU-minutes."]}}